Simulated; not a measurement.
{"formula": "CaCuP", "space_group": "P6_3/mmc", "property": "point defect", "of": {"defect": "Cu on Ca's site"}, "method": {"name": "r²SCAN supercell at one k-point, searched from several starting structures in PBEsol, corrected for its size, and set against HSE06's band edges", "program": "VASP 6.6.1, with our DFT code for the band edges and the permittivity, and pydefect 0.10.1 for the correction", "known_error": "This sort of defect wasn't checked systematically, but donors' levels deeper than 0.1 eV were 0.4 eV from measured ones on average, and anion vacancies' 0.6 eV; formation energies were 0.5 eV off for Schottky and Frenkel pairs, nearly all in halides, and a like calculation of neutral oxygen vacancies was 0.8 eV off; those tests had no host whose gap r²SCAN closes."}, "notes": ["Charges from +1 to −3 were calculated, in a supercell of 48 atoms whose images lie 10.5 Å apart. There, at one mean-value k-point, away from Γ, VASP relaxed 13 defect structures with PBEsol, and then, with r²SCAN, the best at each charge that the defect held. A relaxation stops, often at its first step in the second functional, once it is predicted to gain under 4 meV more in the first or 8 meV in the second, and that gain is counted. One that runs out of steps may have up to 50 meV left. The size correction (after Kumagai and Oba) uses a static permittivity of 16.1 to 19.3 by axis, from our DFT code's perturbation theory with r²SCAN. That functional gives this crystal next to no gap, so the permittivity is a rough one, from a coarse k-mesh that avoids the points of high symmetry, and with the response to a field in HSE06.", "Where Cu has a partly filled d or f shell, its levels are less sure, since r²SCAN misplaces such a shell."], "caution": "Some of these results are doubtful; see the notes after them.", "values": {"host_band_gap_eV": 0.41, "stable_charges": [0, -1], "transition_levels": [{"charges": "0/-1", "above_valence_band_eV": 0.01, "below_conduction_band_eV": 0.4, "kind": "shallow acceptor"}], "formation_energy_with_fermi_level_at_valence_band_top_eV": {"0": 0.86, "-1": 0.87}, "formation_energy_with_fermi_level_in_mid_gap_eV": 0.66, "growth_for_these_energies": {"favours_the_defect": "most", "chemical_potentials_from_elements_at_0_K_eV": {"Cu": -0.12, "Ca": -2.62}, "in_equilibrium_with": ["solid CaCu₄P₂ from the Materials Project", "solid Ca₂Cu₃P₄ from OQMD"]}, "opposite_growth": {"chemical_potentials_from_elements_at_0_K_eV": {"Cu": 0.0, "Ca": -0.69}, "in_equilibrium_with": ["solid CaCu₅ from the Materials Project", "solid Ca₃P₂ from OQMD"], "adds_to_formation_energy_eV": 1.82}}, "structure": {"cell": {"a": 4.01, "c": 7.895}, "sites": [["Ca", "2a", 0, 0, 0], ["Cu", "2c", "1/3", "2/3", 0.25], ["P", "2d", "1/3", "2/3", 0.75]], "relaxed_in": "r²SCAN", "starting_structure": "a calculated one from the Materials Project"}, "ground_state": {"method": "r²SCAN", "program": "our DFT code", "energy_above_hull_meV_per_atom": 0, "magnetic_order": "none"}, "notes_on_the_results": {"notes": ["Aligned by the mean electrostatic potential, HSE06's valence-band top lies 0.32 eV below r²SCAN's, and its conduction-band bottom 0.12 eV above r²SCAN's, whose bands overlap by 0.03 eV with the supercell's settings. Since its bands meet or nearly do, r²SCAN's edges needn't be the same states as HSE06's, so whatever rests on them is rough. Unless it is said below, a deep level stays put while those edges move, so its depth changes by that edge's shift.", "The level (0/−1) is shallow: no deeper state of its hole was found by a search that began in PBEsol, and a hydrogen-like model with a calculated band mass of 0.23 free-electron masses binds it by roughly 0.011 eV.", "At a charge of −1, it has 3 P at 2.37 to 3.24 Å, 4 Cu at 2.47 to 3.19 Å and 5 Ca at 2.97 to 4.09 Å, where Ca had 6 Cu at 3.04 Å, 6 P at 3.04 Å and 8 Ca at 3.95 to 4.01 Å (of which 3 Ca are now 4.62 to 5.07 Å away, 2 Cu are now 3.79 to 3.83 Å away and 3 P are now 3.34 to 3.95 Å away), and lies 1.1 Å off the site.", "With so narrow a gap in r²SCAN the bands are far from parabolic, so the band mass is rough, and so is a shallow level's depth. Only the nearest neighbours are listed, so longer bonds may be left out.", "The remaining notes are on the crystal's structure and ground state.", "The ground state's bands, in r²SCAN, touch or overlap only slightly, and that functional can close a real gap."]}, "run_times": {"this_property": ["Our DFT code, r²SCAN single point (6 atoms, 108 k-points): 5 s on 4 vCPUs (AMD EPYC).", "Our DFT code, HSE06 single point with band energies (6 atoms, 196 k-points, bands at 2 k-points): 32 s on 16 vCPUs (AMD EPYC).", "Our DFT code, r²SCAN single point with band energies (6 atoms, 196 k-points, bands at 4 k-points): 7 s on 4 vCPUs (AMD EPYC).", "Our DFT code, r²SCAN DFPT permittivity and Born charges with their ground state (6 atoms, 108 k-points): 2.4 min on 4 vCPUs (AMD EPYC).", "Our DFT code, HSE06 DFPT permittivity and Born charges with their ground state (6 atoms, 108 k-points): 12 min on 16 vCPUs (AMD EPYC).", "Our DFT code, r²SCAN DFPT Γ-point phonons with their ground state (6 atoms, 108 k-points): 7.9 min on 4 vCPUs (AMD EPYC).", "pydefect, finite-size charge corrections, 12 runs: 2 to 3 s each on 4 vCPUs, summing to 29 s.", "Its runs, timed or not, include those on the perfect crystal, and any on an element, but not those behind its hull of competing phases."]}}